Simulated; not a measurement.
{"formula": "Y2Sc3Ir2", "space_group": "C2/m", "property": "relaxed structure and formation energy", "method": {"name": "r²SCAN", "program": "dft", "known_error": "On alloys and other crystals with few anions or none in our tests, it missed measured formation enthalpies by 0.05 eV per atom and volumes by 1.5% on average. Its competing phases and elements may have used any of our builds. Put on one zero, their energies agreed within 0.13 meV per atom in nine of ten, but about one magnetic run in fifty ended in another state."}, "notes": ["A learned potential took the relaxation's first steps, and DFT finished it. No distortion of lower symmetry was looked for, except any that an order of spins or orbitals brings, so the crystal may be unstable against one.", "The values with spin–orbit coupling rest on a further run, with no atom moved and the spins started along c. All the others leave it out.", "The hull is built from a list of measured and predicted phases of these elements, in the same method. Most of those were relaxed by a learned potential and then loosely by DFT, which in a few left the potential's cell as it was.", "In our tests the cohesive energies of 22 transition metals missed by 0.4 eV per atom on average, and a compound carries its elements' errors in proportion.", "The states at the Fermi level are averaged over about 0.1 eV.", "A label such as Sc1 counts that element's sites, in the structure's order.", "The formation energy is relative to hcp Y (ferromagnetic in r²SCAN, unlike the real metal; the moments lower that metal by about 40 meV per Y atom), hcp Sc (ferromagnetic in r²SCAN, unlike the real metal; the moments lower that metal by about 40 meV per Sc atom) and fcc Ir.", "Our list of phases has no other structure of this formula, so none was compared."], "caution": "Some of these results are doubtful; see the notes after them.", "structure": {"cell": {"a": 11.397, "b": 3.804, "c": 8.359, "beta": 117.1}, "sites": [["Y", "4i", 0.3438, 0, 0.2036], ["Sc", "2a", 0, 0, 0], ["Sc", "4i", 0.1266, 0, 0.4332], ["Ir", "4i", 0.337, 0, 0.7683]], "relaxed_in": "r²SCAN", "before_relaxation": {"source": "a calculated one from the Alexandria database", "space_group": "C2/m", "cell": {"a": 11.309, "b": 3.82, "c": 8.335, "beta": 116.54}, "sites": [["Y", "4i", 0.3459, 0, 0.2015], ["Sc", "2a", 0, 0, 0], ["Sc", "4i", 0.1252, 0, 0.4347], ["Ir", "4i", 0.3371, 0, 0.7689]]}}, "values": {"formation_energy_eV_per_atom": -0.693, "energy_above_hull_meV_per_atom": 55, "cohesive_energy_eV_per_atom": 5.63, "band_gap_eV": 0.0, "states_at_fermi_level_per_eV_per_atom": 0.89, "unenhanced_sommerfeld_coefficient_mJ_per_K2_per_mol_of_atoms": 2.11, "density_g_per_cm3": 7.18, "volume_Å3_per_atom": 23.04, "magnetic_order": "antiferromagnetic", "kind_of_order_is_decided_in_this_method": false, "net_moment_μB_per_formula_unit": 0.0, "formation_energy_with_spin_orbit_eV_per_atom": -0.685, "band_gap_with_spin_orbit_eV": 0.0, "states_at_fermi_level_with_spin_orbit_per_eV_per_atom": 0.94, "dimensions_of_bonding": 3, "is_polar": false, "nearest_neighbours_Å": {"Sc–Ir": 2.7, "Y–Ir": 2.89}, "neighbours": {"Y": "4 Ir (2 at 2.89, 1 at 3.54 and 1 at 3.60 Å, the nearest two 82° apart), 7 Sc (4 at 3.47, 1 at 3.49 and 2 at 3.53 Å) and 2 Y at 3.63 Å", "Sc1": "4 Ir at 2.75 Å, 2 Sc at 3.23 Å and 6 Y (2 at 3.49 and 4 at 3.53 Å)", "Sc2": "3 Ir (2 at 2.70 and 1 at 2.73 Å), 4 Sc (2 at 3.15, 1 at 3.23 and 1 at 3.54 Å) and 4 Y at 3.47 Å", "Ir": "5 Sc (2 at 2.70, 1 at 2.73 and 2 at 2.75 Å) and 4 Y (2 at 2.89, 1 at 3.54 and 1 at 3.60 Å)"}, "shortest_distances_of_other_pairs_Å": {"Ir–Ir": 3.8}, "lowest_mixture_of_other_formulas": [{"formula": "Sc11Ir4", "space_group": "Fm-3m", "share_of_atoms": 0.494, "formation_energy_eV_per_atom": -0.746, "structure_is_from": "the Materials Project"}, {"formula": "Y5Ir2", "space_group": "C2/c", "share_of_atoms": 0.308, "formation_energy_eV_per_atom": -0.685, "structure_is_from": "the Materials Project"}, {"formula": "YScIr", "space_group": "Pnma", "share_of_atoms": 0.198, "formation_energy_eV_per_atom": -0.846, "structure_is_by_analogy": true}], "energy_above_that_mixture_meV_per_atom": 55}, "notes_on_the_results": {"notes": ["The magnetic order is undecided, since the lowest states are too close to rank with confidence. DFT often gives a metal weak moments that the real one lacks, so this one's may not be real."]}, "run_times": {"relaxation_and_ground_state": ["The learned potential PET-MAD, first guess at the structure, which DFT may not use (7 atoms): 11 s on 4 vCPUs (AMD EPYC).", "r²SCAN single point, 11 runs (7 atoms): from 12 s (216 k-points, light settings) to 50 s (216 k-points, spin-polarised, light settings) on 4 vCPUs (AMD EPYC), summing to 6.7 min.", "r²SCAN single point, 2 runs (7 atoms, 540 k-points, spin-polarised): 34 to 35 s each on 16 vCPUs (AMD EPYC).", "r²SCAN relaxation, 2 runs (7 atoms): 18 s (540 k-points, 5 steps) and 47 s (240 k-points, spin-polarised, 6 steps) on 16 vCPUs (AMD EPYC).", "r²SCAN single point with band energies (7 atoms, 540 k-points, bands at 377 k-points, spin-polarised): 50 s on 16 vCPUs (AMD EPYC).", "r²SCAN single point with density of states (7 atoms, 108 k-points, 864-point k-mesh for the density of states, spin-polarised): 22 s on 16 vCPUs (AMD EPYC).", "r²SCAN+SOC single point with density of states (7 atoms, 108 k-points, 864-point k-mesh for the density of states): 76 s on 16 vCPUs (AMD EPYC).", "Together these used 1.7 vCPU-hours."]}}